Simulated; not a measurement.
{"film": "Ir", "face": "Ir(111)", "precursor": "Ir(C2H4)2(acac)", "co_reactants": ["HCHO"], "abbreviations": {"Hacac": "acetylacetone (enol), C5H8O2", "acac": "acetylacetonate, C5H7O2"}, "about": "A calculated cycle of thermal atomic layer deposition (ALD), in growth on one face of the film itself, so it says nothing of nucleation on another material. Its values are calculated, and use a measurement only where they say so. The precursor and the process may never have been tried, and volatility wasn't calculated. * marks an adsorbed species, (g) a gas and (s) a solid. Formulas show which atoms are joined, and no multiple bonds.", "caveat": "In rev-vdW-DF2's tests of this slab with Cl, CO and an adatom, a finer k-mesh than the energies' moved an energy of adsorption by up to 0.02 eV (1.0%), a wider cell (where the site was the same) by 0.05 eV (2.3%), and more held layers by 0.06 eV (2.9%), where the percentages are of those energies' mean size.", "series": ["Thermal ALD on Ir(111) with HCHO, in which the metal's precursor changes", "Thermal ALD on Ir(111) from Ir(C2H4)2(acac), in which the co-reactant changes", "Thermal ALD from Ir(C2H4)2(acac) and HCHO, in which the film or its face changes"], "conditions": "Ir(C2H4)2(acac) at 10 Pa for 2 s, then HCHO at 100 Pa for 10 s, each followed by 5 s in vacuum.", "method": {"slab": "The slab was cut from the crystal at rev-vdW-DF2's lattice (a = 3.859 Å), and is 11.1 Å thick, with its lowest 67% of atoms held.", "dft": "Plane-wave PAW DFT in our DFT code. Each adsorbed fragment and each step was calculated alone on a slab about 11 to 14 Å wide. Learned potentials proposed poses and paths, and rev-vdW-DF2 gave the structures and the adsorbates' harmonic vibrations. r²SCAN+rVV10, optB88-vdW and RPBE are single points on those. optB88-vdW is close kin to rev-vdW-DF2, so their agreement shows little. RPBE has no dispersion, and can leave a molecule unbound on those structures, which acts as a false barrier to its landing, so its kinetics means little for bulky precursors.", "network": "The steps were listed by rule: the loss of each ligand, the scissions of small fragments, chosen transfers of H and of ligands, and the ways to volatile products. A step outside that list may be faster. A metal complex or silane that any of our cycles doses is taken only in the pose in which it lands, even where a step makes it on the face. Some have a form that is lower by 0.2 to about 2 eV, so such a step can be far too slow. A larger ligand breaks down only by the one or two routes that a rough search with the learned potential PET-MAD found easiest, and takes H in one order. That choice matters: for one Ru precursor, adding other cycles' carbon fragments cut the growth 7 to 600 times, and the precursor's own deposition thousands of times.", "rates": "Harmonic transition-state theory, on the adsorbates' own modes less a saddle's lowest, with those under 50 cm⁻¹ raised to that, and ideal gases with their full entropy. There's no tunnelling, and equivalent paths count once. Diffusion and a molecule's landing in its adsorbed state are assumed to have no barrier. An atom joins or leaves a solid, with no barrier, as a bare adatom. On a flat face a lone one usually lies well above the solid, so the last ligand may leave more easily at a real step or island. A metal atom can also do so with one of the face's O, as at a kink, and in a further run with one halogen. Either can give etching, which may or may not be real. Where DFT's layers of a compound film's own elements, or of Al or Zn, gather into islands, atoms also pass straight between those and the solids, which can speed etching as well as growth, though a step's values are a lone adatom's. Other atoms first have to leave theirs.", "simulation": "Our own mean-field rate equations, with 15 sites a nm² and nothing fitted to measurements, ran from the clean face for up to 100 cycles. Residues can go on building up for thousands, so even a growth that isn't marked as still changing may later fall, or stop. By-products never return, one with a metal, Si or B but no C or H leaves no faster than its vapour pressure in that functional allows (where it isn't also a reactant, and the calculated solids and 100 Pa of O2 can make it up; RPBE's is often many powers of ten above the others', and can give false etching), and the face keeps its structure. In a cycle, residues stay on top and block the face, and a solid that their chemical potentials favour is only noted. The precursor was also run by itself, on the steps that all its cycles on this face share, and once more with its metal's carbides, nitrides, oxides and phosphides free to grow and one atomic layer of the film within reach. Any carbon of its own can also become graphite, with no barrier, in a third such run, and in no other. In those three its own O, and its N except on a nitride, are crowded as its other fragments are. No other solid has a surface of its own, so the model can miss the growth of an oxide that ends a real window. The cycles ended sooner only where they repeated exactly, or were very slow to integrate. Any others are marked as still changing if their deposit varied by over 5% plus 0.005 atoms a nm² in the last 30, unless they swing. A swing's mean can depend on the time steps. Bare foreign adatoms that are under 1e-20 a site name no solid, unless the face also holds islands of them, or bare carbon chains.", "crowding": "A fragment's binding weakens as in DFT's layers of it, or of one with the same two or more atoms other than H, and steeply beyond the densest, which a small cell can make too sharp for a large ligand. Any other, and NH3, is raised by the layer's spreading pressure times its van der Waals footprint, and if it's volatile by at most its binding. Any attraction in DFT's layers is left out, unless single atoms gather into islands. A gas with a calculated vapour pressure counts as volatile above 1e-4 Pa, a sharp switch that can itself start or stop the growth. Only this cycle's own layers lend their curves, so another cycle on this face may crowd the same fragment differently. A molecule that may lie on top of the layer takes almost no room, so one that evaporates slowly can pile up past a layer. A metal complex's saddle is raised as its reactants are, and any other by the mean of its two sides. There are no hydrogen bonds between unlike species, so NH3 and H2O are hindered too much. In 5678 of our rev-vdW-DF2 calculations of a fragment or a saddle in a layer of another, made after this rule was chosen, the mean rise was 0.52 eV, and 0.80 eV by this rule, whose mean error was 0.50 eV (77% of the rises' mean size). 40% of those layers were of O, CO, Cl or F, and 75% on pure metals. A full layer can jam, since a step's products need their whole size in it, which can give a false lack of growth. Growth can be very sensitive to those sizes: making one residue 7% smaller cut one cycle's a hundredfold, and giving fragments that differ only in H their own sizes, in place of one, moved some onsets by over 200 K, in several functionals alike. The model also assumes that H crowds only H, that bare metal atoms crowd only each other, that a co-reactant's own O, N, halogen, Si, B, Al or Zn species crowd only each other (but for O beside a halide or oxide precursor), and that all the rest crowd each other. In DFT's layers those groups do crowd each other. The assumption stands in for a real layer's defects and for reactions on top of it, so the groups' amounts can add up to more than a real face holds. One further run has a single group. Where a layer was calculated in two cells, and its lone fragment binds more strongly in the wider one than in the narrower, that gain is left out, as is any smaller repulsion."}, "checks_against_measurements": ["This model missed our pass mark against published processes (70% of each outcome right, and temperatures within 50 K, better than guessing their median and 75% in order). So did an earlier version, whose cases guided its changes. It ran at its own doses, on flat faces, and is fitted to no case, but wasn't built blind to any. Growth counted, self-limited or not, at any temperature that the paper tried, unless one foreign solid stayed favoured. The figures are rev-vdW-DF2's. Its new cases are too few for a pass. Of 6 processes that grew the metal, it grew it in 3, but all of those are just old cases with one more dose. In 6 that grew an oxide or a nitride, it grew no metal, but nothing else either. For 7 precursors, its temperatures of decomposition were a mean 219 K from the published ones (42% of the absolute temperature; +162 K with its sign), or 120 K (23%; +40 K) if their carbon can become graphite, against 85 K for guessing their median. Many of the published ones are only upper bounds, and one is disputed. On the old cases, which are no test of the changes, it grew the metal in 19 of the 24 that did (RPBE in 4, and rev-vdW-DF2 in 2 if every adsorbate crowds every other), and wrongly in 3 of the 11 that didn't. It was off by 78 K (16%; +58 K) in 18 lowest reported temperatures of growth, against 47 K for guessing, and by 267 K (50%; +255 K) in 8 of decomposition, or 126 K (24%; +37 K) with graphite, against 86 K. Temperatures outside 50 to 650 °C count as those ends, and without graphite 9 of the 15 precursors didn't decompose below 650 °C. Most of the processes that grew the metal burn the ligands of Ru, Rh or Ir, and none confirms the model's growth from a chloride, or of a silicide or an aluminide.", "Against the tabulated enthalpies of 26 whole reactions of 12 precursors (halides, carbonyls and RuO₄), for each molecule of precursor, the mean absolute error was 1.57 eV (47% of the mean size) in rev-vdW-DF2, 1.59 (47%) in r²SCAN+rVV10, 1.94 (57%) in optB88-vdW and 1.76 (52%) in RPBE. Every one was too far uphill in every method, so the methods' spread doesn't show this error. VASP repeated three of them in all but RPBE, and was a further 0.05 to 0.36 eV uphill (2% to 13% of the error). In rev-vdW-DF2, 93 differences between them of over 0.3 eV (5.1 on average) were 15% off, and 95% had the right sign. So rev-vdW-DF2 missed our pass mark (0.5 eV and 15%). For 3 that burn two precursors' ligands, the mean absolute error was 5.53 eV (8.9% of the mean size) in rev-vdW-DF2, 4.46 (7.1%) in r²SCAN+rVV10, 5.67 (9.1%) in optB88-vdW and 4.88 (7.8%) in RPBE. So rev-vdW-DF2 missed our pass mark (the same).", "Against 15 barriers of small molecules on Ru, Rh, Ir and NiAl, derived from measurements (three are those of functionals that match molecular beams, one of them RPBE), the mean absolute error was 0.41 eV (46% of the mean size) in rev-vdW-DF2, 0.50 (55%) in r²SCAN+rVV10, 0.35 (39%) in optB88-vdW and 0.16 (18%) in RPBE. On average rev-vdW-DF2 put the 7 from the gas 0.56 eV (77%) too low, the 5 splittings on the surface 0.29 eV (31%) too low and the 3 recombinations 0.28 eV (22%) too high. In rev-vdW-DF2, 29 differences between them of over 0.2 eV (0.87 on average) were 58% off, and 86% had the right sign. So rev-vdW-DF2 missed our pass mark (0.2 eV and 25%, with differences under 50% off and 85% right in sign). RPBE met it. Trends between faces are barely tested. No measured case had a halogen, a precursor or a large ligand, or was on Mo or a silicide.", "Against 9 binding energies of H, O and small molecules on Ru, Rh and Ir, derived from measurements, the mean absolute error was 0.33 eV (29% of the mean size) in rev-vdW-DF2, 0.49 (43%) in r²SCAN+rVV10, 0.33 (29%) in optB88-vdW and 0.29 (25%) in RPBE. In rev-vdW-DF2, all of them were too strong. RPBE's error is mostly that of NH₃ and two alkanes, which it binds too weakly or not at all. In rev-vdW-DF2, 7 differences between them of over 0.2 eV (0.61 on average) were 25% off, and 100% had the right sign. So rev-vdW-DF2 missed our pass mark (0.2 eV and 25%, with differences under 50% off and 85% right in sign). Trends between faces are barely tested. No measured case had a halogen, a precursor or a large ligand, or was on Mo or a compound."], "this_network": {"fragments": 52, "steps": {"with a saddle": 76, "with no saddle on their lowest proposed path": 2, "with an estimated top": 3}, "layers": 12}, "how_steps_are_given": "Each functional's list is the reaction energy and the barrier (electronic, in eV), and log10 of the rate constant per second at 200, 300 and 400 °C. All are for the bare face, and count from reactants that lie apart, so crowding changes them. A rate is the constant times each reactant's coverage, and a landing's is for one site at its dose's pressure. The bonds and the prefactor are rev-vdW-DF2's, and the prefactor goes with the electronic barrier at 300 °C. The lists of fastest steps rank only scissions, chosen transfers and desorption, and not additions or most other reverse steps, which may be faster.", "cycle": {"simulation": "rev-vdW-DF2's at 325 °C", "outcome": "self-limited growth, with solid C favoured", "its last cycle's balance for each Ir atom, to two figures, without traces but with side reactions, which an endless supply of gas can make huge": "Ir(C2H4)2(acac)(g) + 110000 HCHO(g) → Ir(s) + 0.12 Hacac(g) + 3.3 C2H4(g) + 0.14 CO2(g) + 0.12 C2H2(g) + 110000 CO(g) + 110000 H2(g)", "route": "One closed route along that cycle's net flows, for one unit of Ir. Others run beside it, so its net reaction needn't be the balance.", "net": {"reaction": "Ir(C2H4)2(acac)(g) + 3/2 HCHO(g) → Ir(s) + 7/2 C2H4(g) + 7/2 CO(g) + 2 H2(g)", "electronic energy, and free energy at 200, 300 and 400 °C with each gas at 1 bar, in eV": {"rev-vdW-DF2": [3.85, -1.48, -2.44, -3.4], "r²SCAN+rVV10": [4.36, -0.97, -1.93, -2.88], "optB88-vdW": [3.68, -1.66, -2.62, -3.57], "RPBE": [2.78, -2.56, -3.51, -4.47]}, "agreement": "The functionals agree on the sign at 300 °C, where they differ by up to 1.58 eV, or 60% of its mean size.", "by_other_methods": {"about": "Enthalpy at 298 K, partly from measurement. The gases and the solid's free atoms are in each method, in Gaussians, with rev-vdW-DF2's vibrations. The atoms condense by their elements' measured enthalpies of sublimation (CRC Handbook, 2000), and a compound forms from its elements in rev-vdW-DF2. It has no spin–orbit coupling, whose lowering of a heavy atom would put deposition further downhill. No rate or simulation uses it. Against the tabulated enthalpies of 12 reductions of gaseous halides and oxides by H₂, the mean absolute error was 0.46 eV (20% of the mean size) in ωB97M-V, 0.55 (23%) in ωB97M(2) and 0.35 (15%) in CCSD(T). So ωB97M-V missed our pass mark (0.5 eV and 15%). On the 26 reactions by which the slabs' methods were checked, the mean absolute error was 0.72 eV (21% of the mean size) in ωB97M-V, 0.85 (25%) in ωB97M(2) and 0.32 (9.4%) in CCSD(T). On the 3 that burn ligands, the mean absolute error was 1.68 eV (2.7% of the mean size) in ωB97M-V, 1.68 (2.7%) in ωB97M(2) and 0.32 (2.1%) in CCSD(T) (on the 1 that gave a value). No scored case had Rh or Ir.", "enthalpy_at_25_°C_eV": {"CCSD(T)": 2.13, "ωB97M-V": 2.18, "ωB97M(2)": 2.8}}}, "doses": [{"dose": "Ir(C2H4)2(acac)", "sum": "Ir(C2H4)2(acac)(g) → Ir(s) + 2 C2H4(g) + 2 CO(g) + 2 H2(g) + 3 CH*", "steps": [{"step": "Ir(C2H4)2(acac)(g) → Ir(C2H4)2(acac)*", "rev-vdW-DF2": [-2.49, 0.0, 3.6, 3.6, 3.6], "r²SCAN+rVV10": [-3.06, 0.0, 3.6, 3.6, 3.6], "optB88-vdW": [-2.48, 0.0, 3.6, 3.6, 3.6], "RPBE": [0.33, 0.33, -7.3, -6.5, -6.0]}, {"step": "Ir(C2H4)2(acac)* → Ir(C2H4)2* + acac*", "note": "Its top is the highest of several saddles.", "rev-vdW-DF2": [-0.51, 0.44, 8.9, 9.6, 10.2], "r²SCAN+rVV10": [-0.61, 0.47, 8.6, 9.4, 10.0], "optB88-vdW": [-0.42, 0.46, 8.7, 9.5, 10.1], "RPBE": [-0.75, 0.32, 10.2, 10.7, 11.1], "bonds_at_the_saddle": "Ir–O 2.61 Å", "log10_prefactor": 13.5}, {"step": "acac* → CH3C(CH)O* + CH3CO*", "rev-vdW-DF2": [-0.71, 0.39, 9.1, 9.8, 10.3], "r²SCAN+rVV10": [-0.8, 0.41, 9.0, 9.7, 10.2], "optB88-vdW": [-0.7, 0.37, 9.3, 10.0, 10.4], "RPBE": [-0.94, 0.36, 9.5, 10.1, 10.6], "bonds_at_the_saddle": "C–C 2.10 Å", "log10_prefactor": 13.2}, {"step": "Ir(C2H4)2* → Ir(C2H4)* + C2H4*", "rev-vdW-DF2": [-0.24, 0.26, 10.0, 10.4, 10.7], "r²SCAN+rVV10": [-0.21, 0.28, 9.7, 10.2, 10.5], "optB88-vdW": [-0.24, 0.27, 9.8, 10.3, 10.6], "RPBE": [-0.31, 0.32, 9.4, 9.9, 10.2], "bonds_at_the_saddle": "Ir–C 2.86 Å", "log10_prefactor": 12.7}, {"step": "CH3C(CH)O* → CH3CO* + CH*", "rev-vdW-DF2": [-0.5, 0.61, 6.7, 7.7, 8.4], "r²SCAN+rVV10": [-0.59, 0.6, 6.7, 7.8, 8.5], "optB88-vdW": [-0.45, 0.69, 5.8, 7.0, 7.8], "RPBE": [-0.42, 0.76, 5.1, 6.4, 7.3], "bonds_at_the_saddle": "C–C 1.77 Å", "log10_prefactor": 13.1}, {"step": "Ir(C2H4)* → Ir* + C2H4*", "rev-vdW-DF2": [0.68, 1.09, 0.6, 2.5, 3.9], "r²SCAN+rVV10": [0.74, 1.11, 0.4, 2.4, 3.8], "optB88-vdW": [0.67, 1.12, 0.3, 2.3, 3.7], "RPBE": [1.04, 1.48, -3.6, -0.9, 1.0], "bonds_at_the_saddle": "Ir–C 2.36 Å", "log10_prefactor": 12.1}, {"step": "CH3CO* → CH2CO* + H*", "times": "2", "rev-vdW-DF2": [0.23, 0.95, 3.2, 4.7, 5.8], "r²SCAN+rVV10": [0.11, 0.88, 3.9, 5.4, 6.4], "optB88-vdW": [0.33, 1.08, 1.8, 3.5, 4.8], "RPBE": [0.49, 1.19, 0.6, 2.6, 4.0], "bonds_at_the_saddle": "C–H 1.48 Å", "log10_prefactor": 13.1}, {"step": "CH2CO* → CHCO* + H*", "times": "2", "rev-vdW-DF2": [-0.23, 0.38, 10.8, 11.3, 11.7], "r²SCAN+rVV10": [-0.17, 0.45, 10.1, 10.7, 11.2], "optB88-vdW": [-0.22, 0.42, 10.3, 10.9, 11.4], "RPBE": [-0.35, 0.26, 12.1, 12.4, 12.6], "bonds_at_the_saddle": "C–H 1.43 Å", "log10_prefactor": 14.7}, {"step": "CHCO* → CO* + CH*", "times": "2", "rev-vdW-DF2": [-1.31, 0.41, 9.4, 10.1, 10.6], "r²SCAN+rVV10": [-1.49, 0.37, 9.9, 10.5, 10.9], "optB88-vdW": [-1.3, 0.44, 9.2, 9.9, 10.4], "RPBE": [-1.37, 0.39, 9.6, 10.3, 10.8], "bonds_at_the_saddle": "C–C 1.66 Å", "log10_prefactor": 13.7}, {"step": "C2H4* → C2H4(g)", "times": "2", "rev-vdW-DF2": [1.39, 1.39, 2.7, 5.1, 6.8], "r²SCAN+rVV10": [1.6, 1.6, 0.4, 3.2, 5.2], "optB88-vdW": [1.35, 1.35, 3.1, 5.5, 7.1], "RPBE": [0.61, 0.61, 11.0, 12.0, 12.7], "log10_prefactor": 17.3}, {"step": "CO* → CO(g)", "times": "2", "rev-vdW-DF2": [2.18, 2.18, -6.5, -2.7, 0.0], "r²SCAN+rVV10": [2.43, 2.43, -9.2, -4.8, -1.8], "optB88-vdW": [2.13, 2.13, -6.0, -2.3, 0.4], "RPBE": [1.8, 1.8, -2.5, 0.7, 2.9], "log10_prefactor": 16.5}, {"step": "2 H* → H2*", "times": "2", "rev-vdW-DF2": [0.96, 1.01, 4.0, 6.0, 7.3], "r²SCAN+rVV10": [1.18, 1.19, 2.2, 4.4, 6.0], "optB88-vdW": [0.88, 0.95, 4.7, 6.5, 7.8], "RPBE": [0.77, 0.93, 4.9, 6.7, 7.9], "bonds_at_the_saddle": "H–H 0.76 Å", "log10_prefactor": 14.9}, {"step": "H2* → H2(g)", "times": "2", "rev-vdW-DF2": [0.05, 0.05, 11.1, 11.0, 11.0], "r²SCAN+rVV10": [0.06, 0.06, 11.0, 10.9, 10.9], "optB88-vdW": [0.06, 0.06, 11.0, 10.9, 10.9], "RPBE": [-0.02, 0.0, 11.8, 11.6, 11.5], "log10_prefactor": 11.4}, {"step": "Ir* → Ir(s)", "reaction_energy_eV": {"rev-vdW-DF2": -1.83, "r²SCAN+rVV10": -1.93, "optB88-vdW": -1.73, "RPBE": -1.72}}]}, {"dose": "HCHO", "sum": "3/2 HCHO(g) + 3 CH* → 3/2 C2H4(g) + 3/2 CO(g)", "steps": [{"step": "HCHO(g) → HCHO*", "times": "3/2", "rev-vdW-DF2": [-1.08, 0.0, 5.2, 5.1, 5.1], "r²SCAN+rVV10": [-1.33, 0.0, 5.2, 5.1, 5.1], "optB88-vdW": [-1.03, 0.0, 5.2, 5.1, 5.1], "RPBE": [-0.27, 0.0, 2.5, 2.3, 2.1]}, {"step": "HCHO* → HCO* + H*", "times": "3/2", "rev-vdW-DF2": [-0.62, 0.18, 11.6, 11.8, 12.0], "r²SCAN+rVV10": [-0.71, 0.21, 11.3, 11.6, 11.8], "optB88-vdW": [-0.61, 0.2, 11.4, 11.7, 11.9], "RPBE": [-0.69, 0.14, 12.0, 12.2, 12.3], "bonds_at_the_saddle": "C–H 1.15 Å", "log10_prefactor": 13.5}, {"step": "HCO* → CO* + H*", "times": "3/2", "rev-vdW-DF2": [-1.07, 0.51, 8.8, 9.6, 10.2], "r²SCAN+rVV10": [-1.16, 0.61, 7.7, 8.8, 9.5], "optB88-vdW": [-1.07, 0.5, 8.9, 9.7, 10.3], "RPBE": [-1.24, 0.36, 10.4, 10.9, 11.3], "bonds_at_the_saddle": "C–H 1.18 Å", "log10_prefactor": 14.1}, {"step": "CO* → CO(g)", "times": "3/2", "values": "as above"}, {"step": "2 CH* → C2H2*", "times": "3/2", "rev-vdW-DF2": [0.63, 1.26, -0.6, 1.8, 3.5], "r²SCAN+rVV10": [0.71, 1.31, -1.2, 1.3, 3.0], "optB88-vdW": [0.56, 1.23, -0.3, 2.0, 3.6], "RPBE": [0.58, 1.23, -0.3, 2.0, 3.6], "bonds_at_the_saddle": "C–C 2.33 Å", "log10_prefactor": 12.9}, {"step": "C2H2* + H* → CH2CH*", "times": "3/2", "rev-vdW-DF2": [0.35, 0.67, 5.7, 6.9, 7.8], "r²SCAN+rVV10": [0.48, 0.69, 5.4, 6.7, 7.6], "optB88-vdW": [0.29, 0.71, 5.3, 6.6, 7.5], "RPBE": [0.29, 0.67, 5.7, 6.9, 7.8], "bonds_at_the_saddle": "C–H 1.37 Å", "log10_prefactor": 12.8}, {"step": "CH2CH* + H* → C2H4*", "times": "3/2", "rev-vdW-DF2": [0.17, 0.45, 8.0, 8.8, 9.4], "r²SCAN+rVV10": [0.25, 0.45, 8.0, 8.8, 9.4], "optB88-vdW": [0.08, 0.48, 7.6, 8.5, 9.2], "RPBE": [0.06, 0.45, 8.0, 8.8, 9.4], "bonds_at_the_saddle": "C–H 1.48 Å", "log10_prefactor": 12.7}, {"step": "C2H4* → C2H4(g)", "times": "3/2", "values": "as above"}]}]}, "competing_reactions": {"fastest_steps_of_each_reactant_and_ligand": {"Ir(C2H4)2(acac)*": [{"step": "Ir(C2H4)2(acac)* + H* → Ir(C2H4)2* + Hacac*", "note": "Its top isn't a converged saddle, but is held where a learned potential's was.", "rev-vdW-DF2": [-0.41, 0.37, 10.7, 11.3, 11.7], "r²SCAN+rVV10": [-0.48, 0.55, 8.8, 9.7, 10.4], "optB88-vdW": [-0.3, 0.38, 10.6, 11.2, 11.6], "RPBE": [-0.61, 0.12, 13.0, 13.1, 13.1], "log10_prefactor": 14.6}, {"step": "Ir(C2H4)2(acac)* → Ir(CH3C(O)CC(CH3)O)(C2H4)2* + H*", "rev-vdW-DF2": [-0.61, 0.67, 8.8, 9.7, 10.4], "r²SCAN+rVV10": [-0.7, 0.67, 8.8, 9.7, 10.4], "optB88-vdW": [-0.52, 0.78, 7.6, 8.8, 9.6], "RPBE": [-0.67, 0.61, 9.4, 10.3, 10.9], "bonds_at_the_saddle": "C–H 1.59 Å", "log10_prefactor": 15.6}, {"step": "Ir(C2H4)2(acac)* → Ir(C2H4)2* + acac*", "values": "as above"}, {"step": "Ir(C2H4)2(acac)* → Ir(C2H4)2(acac)(g)", "rev-vdW-DF2": [2.49, 2.49, -6.1, -1.5, 1.6], "r²SCAN+rVV10": [3.06, 3.06, -12.2, -6.6, -2.6], "optB88-vdW": [2.48, 2.48, -6.0, -1.5, 1.7], "RPBE": [-0.33, 0.0, 13.0, 13.1, 13.1], "log10_prefactor": 20.3}], "HCHO*": [{"step": "HCHO* → HCO* + H*", "values": "as above"}, {"step": "HCHO* → HCHO(g)", "rev-vdW-DF2": [1.08, 1.08, 7.0, 8.8, 10.0], "r²SCAN+rVV10": [1.33, 1.33, 4.3, 6.6, 8.1], "optB88-vdW": [1.03, 1.03, 7.5, 9.2, 10.4], "RPBE": [0.27, 0.27, 13.0, 13.1, 13.1], "log10_prefactor": 18.3}, {"step": "HCHO* → CH2* + O*", "rev-vdW-DF2": [-0.17, 0.98, 3.4, 5.2, 6.4], "r²SCAN+rVV10": [-0.21, 1.03, 2.9, 4.8, 6.1], "optB88-vdW": [-0.15, 0.95, 3.8, 5.5, 6.6], "RPBE": [-0.14, 0.98, 3.5, 5.2, 6.4], "bonds_at_the_saddle": "C–O 2.16 Å", "log10_prefactor": 13.8}], "C2H4*": [{"step": "C2H4* → CH2CH* + H*", "rev-vdW-DF2": [-0.17, 0.28, 10.9, 11.2, 11.4], "r²SCAN+rVV10": [-0.25, 0.2, 11.7, 11.8, 12.0], "optB88-vdW": [-0.08, 0.4, 9.6, 10.1, 10.5], "RPBE": [-0.06, 0.39, 9.7, 10.2, 10.6], "bonds_at_the_saddle": "C–H 1.48 Å", "log10_prefactor": 13.6}, {"step": "C2H4* → C2H4(g)", "values": "as above"}, {"step": "C2H4* → 2 CH2*", "rev-vdW-DF2": [0.34, 1.45, -1.7, 0.9, 2.8], "r²SCAN+rVV10": [0.27, 1.45, -1.7, 0.9, 2.8], "optB88-vdW": [0.41, 1.52, -2.4, 0.4, 2.3], "RPBE": [0.42, 1.54, -2.6, 0.2, 2.1], "bonds_at_the_saddle": "C–C 2.07 Å", "log10_prefactor": 13.7}], "acac*": [{"step": "acac* → CH3C(O)CC(CH3)O* + H*", "rev-vdW-DF2": [-0.39, 0.5, 9.4, 10.2, 10.7], "r²SCAN+rVV10": [-0.48, 0.52, 9.2, 10.0, 10.5], "optB88-vdW": [-0.36, 0.51, 9.2, 10.0, 10.6], "RPBE": [-0.46, 0.32, 11.2, 11.7, 12.0], "bonds_at_the_saddle": "C–H 1.48 Å", "log10_prefactor": 14.5}, {"step": "acac* → CH3C(CH)O* + CH3CO*", "values": "as above"}]}, "the_precursor_alone": {"about": "One dose and purge of the precursor on the clean face at 400 °C, in rev-vdW-DF2's simulation.", "gases_given_off_less_taken_up_per_nm2": {"H2(g)": 7.9, "CO(g)": 3.4, "Ir(C2H4)2(acac)(g)": -1.8, "C2H4(g)": 1.7, "C2H2(g)": 1.2, "Hacac(g)": 0.11, "CH2CO(g)": 0.0063}, "left_on_each_nm2": {"C*": 3.2, "CH*": 1.2, "C2*": 0.9, "CHC*": 0.27}, "one_of_its_routes": "Ir(C2H4)2(acac)(g) → Ir(s) + 2 C2H4(g) + 2 CO(g) + 5/2 H2(g) + 2 CH* + C*", "steps": [{"step": "Ir(C2H4)2(acac)(g) → Ir(C2H4)2(acac)*", "values": "as above"}, {"step": "Ir(C2H4)2(acac)* → Ir(CH3C(O)CC(CH3)O)(C2H4)2* + H*", "values": "as above"}, {"step": "Ir(CH3C(O)CC(CH3)O)(C2H4)2* → Ir(C2H4)2* + CH3C(O)CC(CH3)O*", "note": "Its lowest proposed path had no saddle. Any further barrier is the height of a pose on that path over the lowest one.", "rev-vdW-DF2": [-0.29, 0.11, 11.4, 11.6, 11.8], "r²SCAN+rVV10": [-0.39, 0.14, 11.2, 11.4, 11.6], "optB88-vdW": [-0.26, 0.06, 11.9, 12.0, 12.1], "RPBE": [-0.54, 0.1, 11.6, 11.7, 11.9], "log10_prefactor": 12.6}, {"step": "CH3C(O)CC(CH3)O* → CH3C(C)O* + CH3CO*", "rev-vdW-DF2": [-0.19, 0.73, 5.0, 6.3, 7.1], "r²SCAN+rVV10": [-0.17, 0.74, 4.9, 6.2, 7.1], "optB88-vdW": [-0.17, 0.83, 4.0, 5.4, 6.4], "RPBE": [-0.48, 0.88, 3.5, 5.0, 6.0], "bonds_at_the_saddle": "C–C 1.90 Å", "log10_prefactor": 12.7}, {"step": "Ir(C2H4)2* → Ir(C2H4)* + C2H4*", "values": "as above"}, {"step": "CH3C(C)O* → CH3CO* + C*", "rev-vdW-DF2": [-0.16, 0.63, 5.1, 6.3, 7.0], "r²SCAN+rVV10": [-0.36, 0.52, 6.3, 7.2, 7.8], "optB88-vdW": [-0.11, 0.71, 4.3, 5.6, 6.5], "RPBE": [0.12, 0.95, 1.7, 3.4, 4.6], "bonds_at_the_saddle": "C–C 1.96 Å", "log10_prefactor": 11.8}, {"step": "Ir(C2H4)* → Ir* + C2H4*", "values": "as above"}, {"step": "CH3CO* → CH2CO* + H*", "times": "2", "values": "as above"}, {"step": "CH2CO* → CHCO* + H*", "times": "2", "values": "as above"}, {"step": "CHCO* → CO* + CH*", "times": "2", "values": "as above"}, {"step": "C2H4* → C2H4(g)", "times": "2", "values": "as above"}, {"step": "CO* → CO(g)", "times": "2", "values": "as above"}, {"step": "2 H* → H2*", "times": "5/2", "values": "as above"}, {"step": "H2* → H2(g)", "times": "5/2", "values": "as above"}, {"step": "Ir* → Ir(s)", "values": "as above"}]}, "by_thermodynamics": {"about": "Each reactant's most favourable overall reaction by itself or with the film, whatever its rate, among the calculated solids and this network's gases, by rev-vdW-DF2's free energy at 300 °C.", "Ir(C2H4)2(acac)": {"reaction": "Ir(C2H4)2(acac)(g) → Ir(s) + 17/4 C(s) + CO2(g) + 15/4 CH4(g)", "electronic energy, and free energy at 200, 300 and 400 °C with each gas at 1 bar, in eV": {"rev-vdW-DF2": [-4.35, -6.82, -7.28, -7.73], "r²SCAN+rVV10": [-4.37, -6.84, -7.31, -7.76], "optB88-vdW": [-4.28, -6.75, -7.21, -7.66], "RPBE": [-4.21, -6.68, -7.14, -7.59]}, "agreement": "The functionals agree on the sign at 300 °C, where they differ by up to 0.17 eV, or 2% of its mean size."}, "HCHO": {"reaction": "HCHO(g) → 1/2 CO2(g) + 1/2 CH4(g)", "electronic energy, and free energy at 200, 300 and 400 °C with each gas at 1 bar, in eV": {"rev-vdW-DF2": [-1.35, -1.21, -1.19, -1.17], "r²SCAN+rVV10": [-1.45, -1.31, -1.29, -1.28], "optB88-vdW": [-1.33, -1.19, -1.17, -1.15], "RPBE": [-1.36, -1.22, -1.21, -1.19]}, "agreement": "The functionals agree on the sign at 300 °C, where they differ by up to 0.12 eV, or 10% of its mean size."}}, "decomposition_in_the_gas": {"method": "Single points in Gaussian bases in our DFT code, on PBE0-D3(BJ) structures, for the single steps that a search with the learned potential OrbMol-v2 found likeliest. Saddles have transition-state theory's rates, and bonds that break without one a ceiling, from rejoining at every collision. The rates are for 10 Pa of the vapour in 100 Pa of N2, and are forward ones alone, so less is lost where the products rejoin. Surfaces, chains and routes of several steps aren't counted, and can be far faster. Against 5 measured rates of silanes' and aluminium alkyls' eliminations at high pressure, the rates were off by a mean factor of 18.1 in ωB97M-V, 19.8 in PBE0-D3(BJ) and 86.0 in r²SCAN-D4. As free-energy barriers, in ωB97M-V, 8 differences between them of over 0.2 eV (0.68 on average) were 29% off, and 100% had the right sign. So ωB97M-V missed our pass mark (tenfold, with differences under 50% off and 85% right in sign). No transition metal's rate was checked, nor the slowing at low pressure. These rates aren't in the simulation.", "Ir(C2H4)2(acac)": {"no_result": "It isn't given here."}, "HCHO": {"fastest_at_400_°C": "HCHO → CO + H2", "log10 of the calculated channels' forward rate per second at 200, 300 and 400 °C": {"ωB97M-V": [-27.2, -20.6, -16.0], "PBE0-D3(BJ)": [-26.6, -20.1, -15.5], "r²SCAN-D4": [-25.1, -18.9, -14.5], "ωB97M(2)": [-28.1, -21.3, -16.5], "CCSD(T)": [-27.1, -20.5, -15.9]}}}}, "simulated_growth": {"about": "Simulated every 25 °C. Growth is the metal's atoms a nm² in the last cycle, and counts from 0.15. It's unlimited, as in chemical vapour deposition, if it's over 30 or if a dose of the precursor by itself still deposits over a quarter as much after 200 to 1,900 s of it, on the shared steps, which lack any traps or routes that this cycle's add. That deposit may then still be changing, by tenfold or more. What one reactant deposits otherwise is named at about that share, and etching is a net loss of the metal. Such rates assume an endless supply of gas. Self-limited growth needn't be saturated, since the cycle may clear the residues that stop a reactant by itself. A window is where growth is self-limited, the metal's share of the deposit is within 9 at.% of the film's, the precursor doesn't go on depositing with its residues, and no foreign solid is named. One is named only if it's favoured at the end of every dose (in unlimited growth, of the precursor's), among the elements and the incomplete set of compounds, nearly all binary, that were calculated. The face also has to hold over one atom a nm² of each of its foreign elements, even if only in whole ligands, so a solid may be favoured within a window too. Of several, the one that gains most for each of its atoms is named, though another may be more stable. Wherever growth passed those tests as self-limited, up to five cycles were also run with the precursor's dose 100 times as long, and likewise with that of any co-reactant with Al or Zn. The precursor's part of a deposit is its metal, and that co-reactant's is all the rest. Unless that part was then under 4.5 atoms a nm², or under 7.5 times the usual growth, whole runs followed with the dose 10 and 100 times as long, and one that swings gives its mean. A rise from one length to the next is steep if each usual dose's length adds over 0.15 atoms a nm², and over a quarter of the usual growth. Growth doesn't count as self-limited where that part passes 45 atoms a nm² (80 for the precursor on a metal, with a co-reactant of Si or B, or with one of Al or Zn where the precursor alone deposits under 0.15) with or after a steep rise, even if it then levels off. Where the hundredfold dose gave under 45, but over 13.5 and over 22.5 times the usual growth, a dose 1,000 times as long was run too, which counts only if its own rise is steep. All those runs start from the clean face, which a longer dose can poison sooner, so a rise can be missed. The amounts are given up to 400 °C, and not for the further runs. All four functionals put every checked deposition from a halide, a carbonyl or RuO4 too far uphill, by about half of its enthalpy's mean size, so a lack of growth, or etching, may be false even where they agree.", "doubt": "The precursor's carbon has no sink in the model's main runs, so any that stays shuts the face, and limits the growth by assumption. A lack of deposition by the precursor alone, or a window's upper end, is therefore no sign that it's stable. In the other limit, if its carbon can also become graphite with no barrier, which may be too easy, the precursor alone first goes on depositing at 150 °C in rev-vdW-DF2. Only bare C atoms and chains become graphite, so any other fragments can jam the face, and delay that by over 100 K.", "rev-vdW-DF2": {"outcomes": {"50 to 200 °C": "no growth of Ir, with solid C favoured", "225 to 400 °C": "self-limited growth, with solid C favoured", "425 to 650 °C": "unlimited growth, with solid C favoured"}, "°C": [100, 150, 200, 250, 300, 350, 400], "Ir in a cycle": [0, 0, 0.09, 0.86, 1.9, 1.8, 1.7], "Ir from the precursor alone, with no sink for its carbon": [0.024, 0, 0, 0, 0.037, 0.18, 0.4], "Ir from the precursor alone, if its residues can form solids, and its carbon graphite, with no barrier": [0.028, 0.17, 2.0, 25, 220, 1400, 6400], "atoms a nm² in a cycle with longer doses of Ir(C2H4)2(acac)": {"375 °C": {"times as long": [1, 10, 100], "Ir": [1.7, 3.5, 21]}, "400 °C": {"times as long": [1, 10, 100], "Ir": [1.7, 4.6, 33]}}, "C left in broken ligands by its first dose": [9.4, 9.5, 10, 11, 9.8, 8.1, 6.7], "at_200_°C_where_the_cycles_give_no_growth": {"left_on_each_nm2": {"CH*": 6.1, "CCO*": 1.8, "CH3C(C)O*": 0.36, "CO*": 0.16}, "most_limiting_step": "CH2CH* + H* → C2H4*, in the dose and purge of HCHO. Its barrier on the bare face is 0.45 eV. Made ten times faster both ways, it raises the growth a few cycles later from 0.09 to 0.34, the most of 28 tried that pile up no residue. Over the last 20 of 200 more cycles the mean growth is 0.34 with that haste, and 0.09 without."}}, "r²SCAN+rVV10": {"outcomes": {"50 to 200 °C": "no growth of Ir, with solid C favoured", "225 to 400 °C": "self-limited growth, with solid C favoured", "425 to 650 °C": "unlimited growth, with solid C favoured"}, "°C": [100, 150, 200, 250, 300, 350, 400], "Ir in a cycle": [0, 0, 0.13, 1.1, 1.7, 1.7, 1.8], "Ir from the precursor alone, with no sink for its carbon": [0.016, 0, 0, 0, 0.021, 0.11, 0.4], "Ir from the precursor alone, if its residues can form solids, and its carbon graphite, with no barrier": [0.017, 0.031, 0.45, 4.9, 44, 300, 1600], "atoms a nm² in a cycle with longer doses of Ir(C2H4)2(acac)": {"375 °C": {"times as long": [1, 10, 100], "Ir": [1.7, 3.1, 16]}, "400 °C": {"times as long": [1, 10, 100], "Ir": [1.8, 4.4, 30]}}, "C left in broken ligands by its first dose": [11, 11, 11, 9.8, 10, 9.6, 8.7], "at_200_°C_where_the_cycles_give_no_growth": {"left_on_each_nm2": {"CH*": 4.1, "CO*": 3.3, "CCO*": 1.7, "CH3C*": 0.35}, "most_limiting_step": "CO* → CO(g), in the dose and purge of HCHO. Its barrier on the bare face is 2.43 eV. Made ten times faster both ways, it raises the growth a few cycles later from 0.13 to 0.4, the most of 27 tried that pile up no residue. Over the last 20 of 200 more cycles the mean growth is 0.4 with that haste, and 0.13 without."}}, "optB88-vdW": {"outcomes": {"50 to 225 °C": "no growth of Ir, with solid C favoured", "250 to 325 °C": "self-limited growth, with solid C favoured", "350 to 650 °C": "unlimited growth, with solid C favoured"}, "°C": [100, 150, 200, 250, 300, 350, 400], "Ir in a cycle": [0, 0, 0.025, 0.4, 2.3, 2.8, 3.5], "Ir from the precursor alone, with no sink for its carbon": [0.018, 0, 0, 0.006, 0.094, 0.7, 2.2], "Ir from the precursor alone, if its residues can form solids, and its carbon graphite, with no barrier": [0.018, 0.24, 2.7, 32, 280, 1700, 7500], "C left in broken ligands by its first dose": [9.1, 9.1, 13, 14, 14, 10, 5.5], "at_225_°C_where_the_cycles_give_no_growth": {"left_on_each_nm2": {"CH*": 5.3, "CH2C*": 1.1, "CH3C(C)O*": 0.41, "CH3C*": 0.24}, "most_limiting_step": "CH2CH* + H* → C2H4*, in the dose and purge of HCHO. Its barrier on the bare face is 0.48 eV. Made ten times faster both ways, it raises the growth a few cycles later from 0.1 to 0.44, the most of 26 tried that pile up no residue. Over the last 20 of 200 more cycles the mean growth is 0.43 with that haste, and 0.1 without."}}, "RPBE": {"outcomes": {"50 °C": "no growth of Ir, with solid C favoured", "75 to 475 °C": "no growth of Ir", "500 to 575 °C": "no growth of Ir, with solid C favoured", "600 to 650 °C": "no growth of Ir"}, "°C": [100, 150, 200, 250, 300, 350, 400], "Ir in a cycle": [0, 0, 0, 0, 0, 0, 0], "Ir from the precursor alone, with no sink for its carbon": [0, 0, 0, 0, 0, 0, 0], "Ir from the precursor alone, if its residues can form solids, and its carbon graphite, with no barrier": [0, 0, 0, 0, 0, 0, 0], "C left in broken ligands by its first dose": [0, 0, 0, 0, 0, 0, 0], "at_400_°C_where_the_cycles_give_no_growth": {"left_on_each_nm2": {"C*": 0.34}, "most_limiting_step": "Ir(C2H4)2(acac)* → Ir(C2H4)2* + acac*, in the dose and purge of Ir(C2H4)2(acac). Its barrier on the bare face is 0.32 eV. Made ten times faster both ways, it raises the growth a few cycles later from 3.5e-07 to 2.1e-06, the most of 40 tried that pile up no residue. Over the last 20 of 200 more cycles the mean growth is 1.6e-06 with that haste, and 2.6e-07 without."}}, "rev-vdW-DF2, if every adsorbate crowds every other": {"50 °C": "no growth of Ir", "75 to 175 °C": "no growth of Ir, with solid C favoured", "200 to 350 °C": "self-limited growth, with solid C favoured", "375 to 650 °C": "unlimited growth, with solid C favoured"}}, "one_simulated_cycle": {"about": "Cycle 3 of rev-vdW-DF2's simulation at 325 °C, on each nm². Only the largest amounts are given.", "doses": [{"dose": "Ir(C2H4)2(acac)", "gases_given_off_less_taken_up": {"CO(g)": 6.1, "H2(g)": 5.6, "C2H4(g)": 1.9, "Ir(C2H4)2(acac)(g)": -1.9, "Hacac(g)": 0.23, "C2H2(g)": 0.2}, "left_after_its_purge": {"CH*": 5.7, "C*": 0.65, "CHC*": 0.54, "CH3C(C)O*": 0.24, "CH2C*": 0.24, "C2*": 0.15}}, {"dose": "HCHO", "gases_given_off_less_taken_up": {"HCHO(g)": -220000, "CO(g)": 220000, "H2(g)": 220000, "C2H4(g)": 4.3, "CO2(g)": 0.26, "CH4(g)": 0.061, "H2O(g)": 0.058}, "left_after_its_purge": {"CO*": 3.0, "C*": 0.3}}]}, "simulated_window_up_to_400_°C": {"rev-vdW-DF2": "none", "r²SCAN+rVV10": "none", "optB88-vdW": "none", "RPBE": "none", "agreement": "No functional has one.", "rev-vdW-DF2, if every adsorbate crowds every other": "none", "self-limited growth, without the window's other conditions": {"rev-vdW-DF2": "225 to 400 °C", "r²SCAN+rVV10": "225 to 400 °C", "optB88-vdW": "250 to 325 °C", "RPBE": "none"}}}